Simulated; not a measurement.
{"formula": "Mg2UO2(PO4)2", "space_group": "C2/m", "property": "relaxed structure and formation energy", "method": {"name": "r²SCAN", "program": "dft", "known_error": "On compounds of Pa to Cm in our tests, with or without rVV10, it missed over 50 measured formation enthalpies by 0.07 to 0.08 eV per atom and 147 volumes by 2.2% on average. Its competing phases and elements may have used any of our builds. Put on one zero, their energies agreed within 0.13 meV per atom in nine of ten, but about one magnetic run in fifty ended in another state."}, "notes": ["A learned potential took the relaxation's first steps, and DFT finished it. No distortion of lower symmetry was looked for, except any that an order of spins or orbitals brings, so the crystal may be unstable against one.", "The values with spin–orbit coupling rest on a further run, with no atom moved. All the others leave it out. With Pa to Cm we haven't tested the coupling's effect on the formation energy against measurement, and it can differ much between functionals and between programs.", "The hull is built from a list of measured and predicted phases of these elements, in the same method. Most of those were relaxed by a learned potential and then loosely by DFT, which in a few left the potential's cell as it was.", "In our tests the cohesive energies of Th to Cm missed by up to 1 eV per atom.", "A label such as O1 counts that element's sites, in the structure's order.", "Our list of phases has no other structure of this formula, so none was compared.", "Uranium has no stable isotope, so this crystal is radioactive.", "Where empty 5f levels set the gap, that in r²SCAN can be far narrower than a hybrid functional's, and we haven't tested it against measurement.", "With spin–orbit coupling a gap in r²SCAN is usually too narrow, so it needn't be nearer the real one than the gap without."], "structure": {"cell": {"a": 13.895, "b": 5.666, "c": 5.153, "beta": 110.18}, "sites": [["Mg", "4e", 0.25, 0.25, 0], ["U", "2a", 0, 0, 0], ["P", "4i", 0.3666, 0, 0.6125], ["O", "4i", 0.1237, 0, 0.9267], ["O", "4i", 0.2901, 0, 0.7679], ["O", "4i", 0.3123, 0, 0.2996], ["O", "8j", 0.0648, 0.2792, 0.3047]], "relaxed_in": "r²SCAN", "before_relaxation": {"source": "a guess, made by putting other elements into another crystal's structure, and relaxing or resizing it with learned potentials", "space_group": "C2/m", "cell": {"a": 13.947, "b": 5.654, "c": 5.154, "beta": 110.68}, "sites": [["Mg", "4e", 0.25, 0.25, 0], ["U", "2a", 0, 0, 0], ["P", "4i", 0.3652, 0, 0.6148], ["O", "4i", 0.1226, 0, 0.9206], ["O", "4i", 0.2905, 0, 0.7726], ["O", "4i", 0.3094, 0, 0.3026], ["O", "8j", 0.0667, 0.2792, 0.3036]]}}, "values": {"formation_energy_eV_per_atom": -2.917, "energy_above_hull_meV_per_atom": 0, "cohesive_energy_eV_per_atom": 5.85, "band_gap_eV": 2.17, "gap_is_direct": false, "least_direct_gap_eV": 2.2, "density_g_per_cm3": 4.44, "volume_Å3_per_atom": 12.69, "magnetic_order": "none", "formation_energy_with_spin_orbit_eV_per_atom": -2.931, "band_gap_with_spin_orbit_eV": 2.02, "least_direct_gap_with_spin_orbit_eV": 2.02, "dimensions_of_bonding": 3, "is_polar": false, "nearest_neighbours_Å": {"P–O": 1.53, "U–O": 1.88, "Mg–O": 2.05}, "neighbours": {"Mg": "6 O (4 at 2.05 and 2 at 2.18 Å) [MgO₆ octahedron, angles 78 to 102°]", "U": "6 O (2 at 1.88 and 4 at 2.19 Å, the nearest two 180° apart) [UO₆ octahedron, uneven bonds]", "P": "4 O (1 at 1.53 and 3 at 1.54 Å)", "O1": "1 U at 1.88 Å and 2 Mg at 2.18 Å", "O2 and O3": "1 P at 1.53 to 1.54 Å and 2 Mg at 2.05 Å", "O4": "1 P at 1.54 Å and 1 U at 2.19 Å"}, "shortest_distances_of_other_pairs_Å": {"Mg–Mg": 2.83, "Mg–U": 3.75}, "lowest_mixture_of_other_formulas": [{"formula": "Mg2P2O7", "space_group": "P2_1/c", "share_of_atoms": 0.733, "formation_energy_eV_per_atom": -2.772, "structure_is_from": "the Materials Project"}, {"formula": "UO3", "space_group": "I4/mmm", "share_of_atoms": 0.267, "formation_energy_eV_per_atom": -3.24, "structure_is_from": "our own calculations"}], "energy_above_that_mixture_meV_per_atom": -20}, "notes_on_the_results": {"notes": ["Through its 6 O, Mg shares faces with 2 Mg, and corners with 2 U and 4 P. Through its 6 O, U shares corners with 4 Mg and 4 P. Through its 4 O, P shares corners with 4 Mg and 2 U.", "The formation energy is relative to hcp Mg, α-U, black P (measured enthalpies usually start from red P or else from white P, which lies higher) and O₂ molecules.", "The relaxed crystal is itself among the listed phases, one built by analogy with a form of Cu₂UP₂O₁₀.", "No moments survive from a start with parallel spins.", "The band gap is indirect, from a point near k = (1, 0.2, 0) to the zone-boundary point k = (0, 0, 0.5). The least direct gap lies at a point near k = (1, 0.2, 0). Here k is in the reciprocal axes of the conventional cell."]}, "run_times": {"relaxation_and_ground_state": ["The learned potential PET-OMat, first guess at the structure, which DFT may not use (15 atoms): 8 s on 4 vCPUs (Intel Xeon).", "r²SCAN single point, 3 runs (15 atoms): from 15 s (32 k-points) to 28 s (200 k-points) on 4 vCPUs (Intel Xeon), summing to 66 s.", "r²SCAN relaxation (15 atoms, 48 k-points, 9 steps): 44 s on 16 vCPUs (Intel Xeon).", "r²SCAN single point with band energies (15 atoms, 48 k-points, bands at 110 k-points): 22 s on 16 vCPUs (Intel Xeon).", "r²SCAN single point with band energies (15 atoms, 48 k-points, bands at 41 k-points): 26 s on 4 vCPUs (Intel Xeon).", "r²SCAN+SOC single point with band energies, 2 runs (15 atoms, 32 k-points): 8 s (bands at 11 k-points) and 11 s (with a search for the band edges over many further k-points) on 16 vCPUs.", "Together these used 29 vCPU-minutes."]}}